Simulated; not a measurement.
{"formula": "KLiHgBr4", "space_group": "P2_1/m", "property": "orbital make-up of the electronic states", "method": {"name": "r²SCAN+rVV10, with Löwdin's projections of the states", "program": "our DFT code", "known_error": "In our tests on 61 crystals, our DFT code and VASP agreed within 0.05 eV on a centre and 1 point on a share nine times in ten, but another choice of orbitals often changes a share by 10 to 60% of itself, and typically moves a centre by 0.1 eV, or by 0.3 for an early metal's d and 0.7 for a metal's p."}, "notes": ["Our DFT code projects the states on free atoms' orbitals, made orthogonal by Löwdin's method, and our own script averages over energy, so counts and shares are approximate.", "A shell's centre is the mean energy of the middle 80% of its filled states, over all its element's atoms, and its marks are the means around their 10% and 90% points. Its count includes its share of the bonds, so a formally empty shell has one too.", "Energies are from the valence-band top, and states are counted down to −17 eV. A shell may have gaps between its marks, so its centre is a mean and needn't be a level. Weight in a distant band can pull a mark far out, and the centre too.", "The shares of the highest filled and the lowest empty state are means over any states that are degenerate with them. Those within 0.3 eV can differ, since a flatter band nearby can outweigh that state.", "These states are calculated without spin–orbit coupling, which would split Br 4p and Hg 5d.", "The remaining notes are on the crystal's structure and ground state.", "The gap of a halide in r²SCAN+rVV10 is typically 25 to 35% too narrow, by our tests."], "caution": "Some of these results are doubtful; see the notes after them.", "structure": {"cell": {"a": 6.51, "b": 7.369, "c": 8.728, "beta": 101.13}, "sites": [["K", "2e", 0.2035, 0.25, 0.0603], ["Li", "2e", 0.3297, 0.25, 0.6841], ["Hg", "2e", 0.8071, 0.25, 0.6109], ["Br", "2e", 0.4508, 0.25, 0.429], ["Br", "2e", 0.6393, 0.25, 0.8988], ["Br", "4f", 0.0837, -0.0046, 0.7232]], "relaxed_in": "r²SCAN+rVV10", "starting_structure": "a calculated one from the Alexandria database"}, "values": {"filled_shells": {"K 3p": {"electrons_per_atom": 6.0, "centre_eV": -12.27, "lower_mark_eV": -12.3, "upper_mark_eV": -12.2}, "Hg 5d": {"electrons_per_atom": 10.0, "centre_eV": -5.63, "lower_mark_eV": -6.0, "upper_mark_eV": -4.3}, "Br 4p": {"electrons_per_atom": 5.6, "centre_eV": -1.34, "lower_mark_eV": -3.2, "upper_mark_eV": -0.4}}, "shares_within_0.3_eV_of_the_valence_band_top_percent": {"Br 4p": 93, "Hg 5d": 5, "the rest": 1}, "shares_within_0.3_eV_of_the_conduction_band_bottom_percent": {"Br 4p": 37, "Hg 5d": 1, "the rest": 62}, "shares_of_the_highest_filled_state_percent": {"Br 4p": 95, "Hg 5d": 4, "the rest": 1}, "shares_of_the_lowest_empty_state_percent": {"Br 4p": 32, "Hg 5d": 1, "the rest": 67}}, "ground_state": {"method": "r²SCAN+rVV10", "program": "our DFT code", "energy_above_hull_meV_per_atom": 47, "magnetic_order": "none"}, "notes_on_the_results": {"notes": ["The highest energy at which K 3p holds most of the states is −12.19 eV, and the next band begins 6.15 eV above that.", "The rest of the states lies in shells that aren't named, such as most elements' outer s, or in no orbital, as between the atoms. At the conduction-band bottom it is so large that the named shells are a poor description. Most metals' empty p shells aren't projected on, so their neighbours' counts and shares take in part of that weight."]}, "run_times": {"this_property": ["Our DFT code, r²SCAN+rVV10 single point with density of states (14 atoms, 48 k-points, 504-point k-mesh for the density of states): 43 s on 16 vCPUs (Intel Xeon)."]}}